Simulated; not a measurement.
{"formula": "FrNiBr3", "space_group": "P6_3/mmc", "property": "magnetic ground state among collinear orders", "method": {"name": "r²SCAN+U+rVV10 (U = 2.4 eV on Ni)", "program": "dft", "known_error": "On oxides and halides with a U in our tests, it told rightly whether a magnet has a net moment or is an antiferromagnet in 158 of 184, missed measured ordered moments by 0.3 μB on average, and gave an order to 10 of 11 that really have none."}, "notes": ["The moments are spins alone, and a site's is that within a sphere whose radius is about 0.4 of its atom's shortest bond.", "The values with spin–orbit coupling rest on a further run, with no atom moved and the spins started along c. All the others leave it out.", "Nearly all the compounds of Fr from which the hull is built are copies of like elements' compounds, so a missing competing phase is likelier than usual.", "In our tests on five chlorides and bromides, the gap in r²SCAN with a U was up to 1.5 eV too narrow.", "With spin–orbit coupling a gap in r²SCAN+U+rVV10 is usually too narrow, so it needn't be nearer the real one than the gap without."], "caution": "Some of these results are doubtful; see the notes after them.", "values": {"magnetic_order": "antiferromagnetic", "kind_of_order_is_decided_in_this_method": true, "net_moment_μB_per_formula_unit": 0.0, "site_moments_μB": {"Ni": [1.63, -1.63]}, "with_spin_orbit": {"sizes_of_spin_moments_μB": {"Ni": 1.63}}, "without_it_on_the_same_k_points": {"sizes_of_spin_moments_μB": {"Ni": 1.63}}, "list_of_orders": [{"order": "the ground state's order (spins opposed in all of the Ni–Ni pairs at 3.12 Å and 2/3 at 7.55 Å)", "energy_meV_per_magnetic_atom": -5.0}, {"order": "spins opposed in all of the Ni–Ni pairs at 3.12 Å and none at 7.55 Å", "energy_meV_per_magnetic_atom": -4.2}, {"order": "spins opposed in half of the Ni–Ni pairs at 3.12 Å and 2/3 at 7.55 Å", "energy_meV_per_magnetic_atom": -3.3}, {"order": "spins opposed in half of the Ni–Ni pairs at 3.12 Å and none at 7.55 Å", "energy_meV_per_magnetic_atom": -1.9}, {"order": "parallel spins", "energy_meV_per_magnetic_atom": 0}]}, "structure": {"cell": {"a": 7.554, "c": 6.245}, "sites": [["Fr", "2c", "1/3", "2/3", 0.25], ["Ni", "2a", 0, 0, 0], ["Br", "6h", 0.8442, 0.6884, 0.25]], "relaxed_in": "r²SCAN+U+rVV10 (U = 2.4 eV on Ni)", "starting_structure": "a guess, made by putting other elements into another crystal's structure, with its cell estimated from like compounds, by learned potentials and a fit to DFT's volumes"}, "ground_state": {"method": "r²SCAN+U+rVV10", "program": "dft", "energy_above_hull_meV_per_atom": 0}, "notes_on_the_results": {"notes": ["By their coarse meshes of k-points, the list's energies can be several meV off.", "Spins are opposed in all of the Ni–Ni pairs at 3.12 Å. The spins form alternating (102) layers, 2.8 Å apart.", "This is the lowest state found from seven collinear starts. The list's distances and energies, per Ni, are from rougher runs with fewer k-points, on the structure relaxed from parallel spins. With the full k-points, and relaxed only where that promised a gain, this state lies 5.0 meV per Ni below parallel spins. Relaxing this order promised next to no gain, so its structure is the one to which the parallel start relaxed. The list leaves out further states, from −1.8 up."]}}